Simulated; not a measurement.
{"formula": "Sr2Cu3ZnSb4", "space_group": "P-4m2", "property": "Bader charges", "method": {"name": "r²SCAN, with Bader's analysis of the density", "program": "our DFT code", "known_error": "In our tests on over 100 crystals, our DFT code's and VASP's mean charges of an element differed by 0.01 e in the median, and by about 0.3 e at most, in perchlorates, where our DFT code's match a calculation with all the electrons."}, "notes": ["Sites are numbered by element in the order of the structure's list, and are given only where an element's atoms differ by 0.05 e or more.", "A Bader charge is not an oxidation state: in a salt it's usually smaller, and in an alloy it also counts how the atoms share the space.", "Our own script averages the atoms' charges, and gives any maximum of the density on a bond between two like atoms of a non-metal or metalloid to those atoms.", "Electrons between the atoms, as in an electride, count as an atom's unless the density has a maximum there.", "The values leave out spin–orbit coupling."], "structure": {"cell": {"a": 4.613, "c": 10.832}, "sites": [["Sr", "2g", 0, 0.5, 0.2478], ["Cu", "1a", 0, 0, 0], ["Cu", "2g", 0, 0.5, 0.6278], ["Zn", "1b", 0.5, 0.5, 0], ["Sb", "1c", 0.5, 0.5, 0.5], ["Sb", "1d", 0, 0, 0.5], ["Sb", "2g", 0, 0.5, 0.8649]], "relaxed_in": "r²SCAN", "starting_structure": "a calculated one from the Alexandria database"}, "values": {"mean_charges_e": {"Sr": 1.43, "Cu": -0.13, "Zn": 0.24, "Sb": -0.68}, "charges_of_unlike_sites_e": {"Cu1": -0.06, "Cu2": -0.17, "Sb1": -0.44, "Sb2": -0.44, "Sb3": -0.92}, "mean_basin_volumes_Å3": {"Sr": 19.8, "Cu": 16.9, "Zn": 17.1, "Sb": 30.8}}, "ground_state": {"method": "r²SCAN", "program": "our DFT code", "energy_above_hull_meV_per_atom": 21, "magnetic_order": "none"}, "run_times": {"this_property": ["Our DFT code, r²SCAN single point with Bader charges (10 atoms, 384 k-points): 47 s on 4 vCPUs (AMD EPYC)."]}}